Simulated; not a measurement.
{"formula": "In4SeS3", "space_group": "Pmn2_1", "property": "Seebeck coefficient against doping and temperature", "of": {"carriers": "holes"}, "method": {"name": "Boltzmann equation at a constant relaxation time, on r²SCAN's bands with spin–orbit coupling and without rVV10", "program": "The DFT code and BoltzTraP2 26.3.1", "known_error": "In our only tests with gaps over 1 eV in r²SCAN, on three oxides and TiCoSb, whose gaps reach 2.2 eV, it fell short of all 14 measured coefficients, typically by a third. Our checks add no k-points between the lines that a note describes, so a value can occasionally be off by several times what they show, above all where many bands cross near an edge, as in a supercell."}, "notes": ["Each mass is that of one parabolic band with as many holes and the same conductivity or Seebeck coefficient. Those are of the holes alone, and count the undoped crystal's own among them.", "The values without an axis are for grains of all orientations side by side.", "While one sign of carrier conducts, the coefficient depends on how the relaxation time changes with energy, and not on its length. The second set of values has scattering in proportion to the density of states, which in doped crystals missed measurements by more, nearly always falling short, and sometimes had the wrong sign.", "The highest power factor is sought among the dopings of 10¹⁷ to 10²¹ per cm³ that give the coefficient the carriers' own sign, and leave the Fermi level within 0.5 eV of the gap.", "Doping only moves the Fermi level in the static crystal's bands, which is crude at 10²¹ per cm³. Phonon drag and polarons are left out, and whether the crystal can be so doped or so heated isn't calculated."], "caution": "Some of these results are doubtful; see the notes after them.", "structure": {"cell": {"a": 7.869, "b": 9.598, "c": 6.394}, "sites": [["In", "2a", 0, 0.1213, 0], ["In", "2a", 0, 0.8678, 0.4901], ["In", "4b", 0.2256, 0.3443, 0.4647], ["Se", "2a", 0, 0.8606, 0.8985], ["S", "2a", 0, 0.1163, 0.3907], ["S", "4b", 0.2443, 0.2649, 0.8924]], "relaxed_in": "r²SCAN+rVV10", "starting_structure": "a calculated one from the Alexandria database"}, "values": {"net_doping_per_cm3": [1e+18, 1e+19, 1e+20, 1e+21], "seebeck_coefficient_microvolt_per_K": {"300 K": [613, 415, 227, 83], "600 K": [707, 508, 312, 127], "900 K": [576, 544, 348, 152]}, "seebeck_coefficient_with_scattering_by_density_of_states_microvolt_per_K": {"300 K": [533, 336, 153, 19], "600 K": [637, 439, 245, 74], "900 K": [-225, 472, 299, 116]}, "seebeck_coefficient_by_axis_microvolt_per_K": {"a": {"300 K": [604, 406, 218, 69], "600 K": [693, 494, 298, 113], "900 K": [533, 530, 334, 138]}, "b": {"300 K": [629, 432, 241, 89], "600 K": [717, 519, 322, 134], "900 K": [616, 554, 358, 161]}, "c": {"300 K": [602, 404, 221, 113], "600 K": [723, 525, 330, 149], "900 K": [593, 560, 364, 167]}}, "conductivity_over_relaxation_time_1e18_per_ohm_m_s": {"300 K": [0.024, 0.23, 2.2, 16], "600 K": [0.016, 0.16, 1.6, 13], "900 K": [0.014, 0.12, 1.2, 9.7]}, "conductivity_over_relaxation_time_by_axis_1e18_per_ohm_m_s": {"a": {"300 K": [0.036, 0.35, 3.3, 22], "600 K": [0.022, 0.22, 2.1, 16], "900 K": [0.018, 0.15, 1.5, 12]}, "b": {"300 K": [0.026, 0.26, 2.5, 21], "600 K": [0.02, 0.2, 1.9, 16], "900 K": [0.017, 0.15, 1.5, 13]}, "c": {"300 K": [0.0093, 0.092, 0.85, 6.6], "600 K": [0.0066, 0.066, 0.65, 5.6], "900 K": [0.006, 0.052, 0.52, 4.6]}}, "undoped_seebeck_coefficient_microvolt_per_K": {"600 K": -530, "900 K": -429}, "undoped_seebeck_coefficient_with_scattering_by_density_of_states_microvolt_per_K": {"600 K": -930, "900 K": -634}, "undoped_seebeck_coefficient_by_axis_microvolt_per_K": {"a": {"600 K": -575, "900 K": -475}, "b": {"600 K": -451, "900 K": -370}, "c": {"600 K": -565, "900 K": -410}}, "undoped_conductivity_over_relaxation_time_1e18_per_ohm_m_s": {"600 K": 0.00016, "900 K": 0.011}, "undoped_conductivity_over_relaxation_time_by_axis_1e18_per_ohm_m_s": {"a": {"600 K": 0.00025, "900 K": 0.016}, "b": {"600 K": 0.00017, "900 K": 0.011}, "c": {"600 K": 7.4e-05, "900 K": 0.0047}}, "undoped_carriers_of_each_sign_per_cm3": {"600 K": 2200000000000000.0, "900 K": 1.6e+17}, "fermi_level_below_the_valence_band_top_eV": {"300 K": [-0.11, -0.05, 0.01, 0.11], "600 K": [-0.3, -0.18, -0.06, 0.08], "900 K": [-0.51, -0.34, -0.16, 0.04]}, "conductivity_mass_in_electron_masses": {"300 K": [1.2, 1.2, 1.3, 1.7], "600 K": [1.7, 1.7, 1.8, 2.2], "900 K": [2.4, 2.4, 2.4, 2.9]}, "seebeck_mass_in_electron_masses": {"300 K": [2.5, 2.5, 2.6, 2.9], "600 K": [2.6, 2.6, 2.6, 2.4], "900 K": [2.3, 2.3, 2.3, 2.1]}, "highest_power_factor_over_relaxation_time_1e10_W_per_m_K2_s": {"300 K": 14, "600 K": 23, "900 K": 24}, "doping_at_that_power_factor_per_cm3": {"300 K": 3e+20, "600 K": 5e+20, "900 K": 6e+20}, "seebeck_coefficient_at_that_power_factor_microvolt_per_K": {"300 K": 142, "600 K": 181, "900 K": 192}, "gap_of_these_bands_eV": 1.11}, "ground_state": {"method": "r²SCAN+rVV10", "program": "dft", "energy_above_hull_meV_per_atom": 143, "magnetic_order": "none"}, "notes_on_the_results": {"notes": ["The undoped crystal's own electrons and holes change the coefficient by 10 μV/K or more up to 10¹⁸ per cm³ at 900 K, and the second set's often at heavier doping and lower temperature too. Those values hang on the gap, and on giving electrons and holes the same relaxation time. r²SCAN usually makes a gap too narrow. HSE06 gives these bands a gap of 1.48 eV.", "The bands have a gap of 1.11 eV, against a gap of 1.11 eV without spin–orbit coupling.", "Within 0.3 eV of their top, the valence bands have maxima at Γ (one valley), at the zone-boundary point k = (0, 0, 0.5) (one valley, shared by 2 bands, 0.01 eV lower), at the zone-boundary point k = (0.5, 0.5, 0.5) (one valley, 0.09 eV lower), at Γ (one valley, 0.11 eV lower) and further off at other points. Here k is in the reciprocal axes of the conventional cell. Valleys with a barrier of under 15 meV between them count as one. Where two bands cross, the interpolation can make the crossing look like a valley.", "The sums count the calculated bands' states within 1.2 eV of the band edges, with BoltzTraP2's limit on the Fermi function's argument (fd._FD_XMAX) set to 60. For the second set, our script finds the mean squared velocity at each energy in bins of 0.005 meV, on up to eight randomly shifted k-meshes.", "BoltzTraP2 interpolated the bands from 711 k-points that symmetry leaves distinct, and misses further points near the edges by about 1 meV. The crystal's lattice planes lie up to 9.6 Å apart, so each k-point near a band edge was put on a line of 16 across the zone, at right angles to those planes. As a check, the sums were repeated with lines of half as many, and with a Fourier series that is smoother from one line to the next, each time with other random shifts. That changes the given tables of Seebeck coefficients and conductivities by 2% or less, with a coefficient's size taken as at least 86 μV/K and at most 500.", "The undoped values hang on the gap, and the coefficient above all on the assumption that electrons and holes have the same relaxation time. At 600 K they hold only for a perfect crystal, since a real one's defects can outnumber so few carriers. At 300 K so few carriers cross the gap that they aren't given.", "The remaining notes are on the crystal's structure and ground state.", "At its size, the gap in r²SCAN+rVV10 is typically 20 to 40% too narrow, by our tests, and can be under half the real one."]}, "run_times": {"this_property": ["r²SCAN single point, 2 runs (16 atoms): 19 s (24 k-points) and 37 s (80 k-points) on 4 vCPUs.", "r²SCAN single point with band energies, 2 runs (16 atoms, 24 k-points): 25 s (bands at 20 k-points) and 65 s (bands at 57 k-points) on 4 vCPUs.", "r²SCAN+SOC single point with band energies, 3 runs (16 atoms, 24 k-points): from 34 s (bands at 24 k-points) to 1.9 min (bands at 103 k-points) on 16 vCPUs (AMD EPYC), summing to 4.3 min.", "r²SCAN+SOC single point with band energies, 3 runs (16 atoms, 24 k-points): from 2.5 min (bands at 176 k-points) to 9.3 min (bands at 175 k-points) on 16 vCPUs (Intel Xeon), summing to 17 min.", "BoltzTraP2, band interpolation and Boltzmann transport, 3 runs (16 atoms, 20 bands): from 5 s (376 irreducible k-points) to 13 s (711 irreducible k-points) on 4 vCPUs (AMD EPYC), summing to 25 s.", "BoltzTraP2, band interpolation and search for valleys (16 atoms, 20 bands, 190 irreducible k-points): 3 s on 4 vCPUs (AMD EPYC).", "Together these used 6.0 vCPU-hours."]}}